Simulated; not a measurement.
{"formula": "Ru12Zn2P7", "space_group": "P-6", "property": "plasma frequency and Fermi velocity", "method": {"name": "r²SCAN", "program": "The DFT code and BoltzTraP2 26.3.1", "known_error": "In our tests on 28 metals, its plasma frequencies missed the measured ones by 13% in the median and were mostly too high, most of all in the magnets Fe and FeSn, at 1.7 and 2.6 times the measured."}, "notes": ["BoltzTraP2 interpolated the bands from 234 irreducible k-points. The sums over the Fermi surface are at 300 K, without spin–orbit coupling. The plasma frequency is Drude's, unscreened. All electrons are taken to have one mean free path λ, which isn't calculated. Correlations that make electrons heavier are left out.", "These are the figures of the magnetic order that is given, and can change much with that order."], "caution": "The crystal's structure or ground state is in some doubt; see the notes after the results.", "values": {"plasma_frequency_eV": 0.81, "rms_fermi_velocity_1e5_m_per_s": 1.01, "resistivity_times_mean_free_path_1e-16_ohm_m2": 87.1, "lowest_plasma_frequency_eV": 0.49, "highest_plasma_frequency_eV": 1.21, "resistivity_times_mean_free_path_along_best_axis_1e-16_ohm_m2": 41.1, "resistivity_times_mean_free_path_along_worst_axis_1e-16_ohm_m2": 197, "spin_polarisation_of_current_percent": -49}, "structure": {"cell": {"a": 9.43, "c": 3.723}, "sites": [["Ru", "3j", 0.1318, 0.4369, 0], ["Ru", "3j", 0.3975, 0.19, 0], ["Ru", "3k", 0.0287, 0.7985, 0.5], ["Ru", "3k", 0.5338, 0.4479, 0.5], ["Zn", "1a", 0, 0, 0], ["Zn", "1d", "1/3", "2/3", 0.5], ["P", "1e", "2/3", "1/3", 0], ["P", "3j", 0.0549, 0.6392, 0], ["P", "3k", 0.2801, 0.024, 0.5]], "relaxed_in": "r²SCAN", "starting_structure": "a calculated one from the Alexandria database"}, "ground_state": {"method": "r²SCAN", "program": "dft", "energy_above_hull_meV_per_atom": 5, "magnetic_order": "ferromagnetic", "kind_of_order_is_decided_in_this_method": false}, "notes_on_the_results": {"notes": ["The plasma frequency is 0.49 eV in the ab plane and 1.21 along c, with a root mean square of 0.81.", "The resistivity times λ is 197 × 10⁻¹⁶ Ω m² in the ab plane and 41.1 along c, with a harmonic mean of 87.1.", "The mean plasma frequency is 0.41 eV for the majority spin and 0.70 eV for the minority spin, which add in squares. In these sums the two spins have 0.06 and 0.27 states per eV and atom, with root-mean-square velocities of 1.20 and 0.97 × 10⁵ m/s. With one relaxation time, the current's spin polarisation is 49%, in favour of the minority spin.", "The remaining notes are on the crystal's structure and ground state.", "The magnetic order is undecided, since the lowest states are too close to rank with confidence. DFT often gives a metal weak moments that the real one lacks, so this one's may not be real."]}, "run_times": {"this_property": ["r²SCAN single point with band energies, 5 runs (21 atoms, 468 k-points, spin-polarised): from 51 s (bands at 35 k-points) to 3.2 min (bands at 320 k-points) on 16 vCPUs (AMD EPYC), summing to 9.4 min.", "BoltzTraP2, band interpolation and Boltzmann transport, 3 runs (21 atoms, 19 bands): from 5 s (90 irreducible k-points) to 8 s (234 irreducible k-points) on 4 vCPUs (Intel Xeon), summing to 20 s.", "Together these used 2.5 vCPU-hours."]}}